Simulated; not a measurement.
{"formula": "Ca3Mn(SO4)2(OH)6·3H2O", "space_group": "P6_3/mmc", "property": "electric field gradients and quadrupole couplings", "method": {"name": "r²SCAN+U (U = 1.7 eV on Mn)", "program": "dft", "known_error": "In our tests on 74 crystals, none a known magnet or with a U, 83 quadrupole couplings lay typically 10% from the measured ones, but small ones can be far off, and in four salts with nearly degenerate d orbitals Fe's Mössbauer splittings were mostly 1.6 to 3 times too large."}, "notes": ["The gradients are for atoms at rest. Vzz is the tensor's principal value of largest size. A coupling is the size of eQVzz/h, for the isotope's tabulated quadrupole moment Q (Stone, IAEA, INDC(NDS)-0833, 2021). A site's number counts its element's sites in the structure's order.", "The gradients are those of the magnetic state, whose order, uneven filling of the orbitals or slight distortion can give a site a gradient or an asymmetry that the structure's symmetry forbids. Where it makes a site's atoms differ, the largest is given. An NQR line leaves out the hyperfine field of that order, which would split it.", "Our tests had no ²H. Where water or a CH₃, NH₃ or NH₄ group turns, a measured coupling is an average, and can be far smaller.", "The remaining notes are on the crystal's structure and ground state.", "The crystal's relaxation began in space group P-62c with 70 atoms in the primitive cell, and ended within 0.03 Å of the higher symmetry of space group P6_3/mmc.", "In our tests on oxides, the gap in r²SCAN with a U missed measured ones by 0.5 eV on average, and was about as often too wide as too narrow.", "r²SCAN+U can choose the wrong magnetic order, or give one to a crystal that really has none."], "caution": "Some of these results are doubtful; see the notes after them.", "values": {"sites": {"Ca": {"Vzz_1e21_V_per_m2": -2.39, "asymmetry": 0.39, "isotope": "43Ca", "quadrupole_coupling_size_MHz": 2.36, "highest_NQR_line_MHz": 0.497}, "Mn": {"Vzz_1e21_V_per_m2": -0.159, "asymmetry": 0.0, "Vzz_axis": "along c", "isotope": "55Mn", "quadrupole_coupling_size_MHz": 1.27, "highest_NQR_line_MHz": 0.38}, "H1": {"Vzz_1e21_V_per_m2": 3.68, "asymmetry": 0.08, "isotope": "2H", "quadrupole_coupling_size_MHz": 0.254, "highest_NQR_line_MHz": 0.195}, "H2": {"Vzz_1e21_V_per_m2": 3.64, "asymmetry": 0.09, "isotope": "2H", "quadrupole_coupling_size_MHz": 0.251, "highest_NQR_line_MHz": 0.194}, "S": {"Vzz_1e21_V_per_m2": 0.025, "asymmetry": 0.0, "isotope": "33S", "quadrupole_coupling_size_MHz": 0.042, "highest_NQR_line_MHz": 0.021}, "O1": {"Vzz_1e21_V_per_m2": 12.7, "asymmetry": 0.0, "isotope": "17O", "quadrupole_coupling_size_MHz": 7.87, "highest_NQR_line_MHz": 2.36}, "O2": {"Vzz_1e21_V_per_m2": -12.4, "asymmetry": 0.87, "isotope": "17O", "quadrupole_coupling_size_MHz": 7.65, "highest_NQR_line_MHz": 2.07}, "O3": {"Vzz_1e21_V_per_m2": -10.2, "asymmetry": 0.86, "isotope": "17O", "quadrupole_coupling_size_MHz": 6.33, "highest_NQR_line_MHz": 1.71}, "O4": {"Vzz_1e21_V_per_m2": 13.3, "asymmetry": 0.16, "isotope": "17O", "quadrupole_coupling_size_MHz": 8.24, "highest_NQR_line_MHz": 2.46}}}, "structure": {"cell": {"a": 8.484, "c": 10.794}, "sites": [["Ca", "6h", 0.1514, 0.3028, 0.25], ["Mn", "2a", 0, 0, 0], ["H", "12k", 0.156, 0.312, 0.5584], ["H", "12k", 0.4495, 0.899, 0.6808], ["S", "4f", "1/3", "2/3", 0.025], ["O", "4f", "1/3", "2/3", 0.6125], ["O", "6h", 0.5076, 0.0152, 0.25], ["O", "12k", 0.1017, 0.2034, 0.6105], ["O", "12k", 0.2381, 0.4762, 0.0683]], "relaxed_in": "r²SCAN+U (U = 1.7 eV on Mn)", "starting_structure": "a measured one from the Crystallography Open Database"}, "ground_state": {"method": "r²SCAN+U", "program": "dft", "energy_above_hull_meV_per_atom": 0, "magnetic_order": "antiferromagnetic", "kind_of_order_is_decided_in_this_method": false}, "notes_on_the_results": {"notes": ["By Löwdin's projections, Mn's d orbitals hold 4.91 electrons, and dxy + dx²−y² − (dxz + dyz)/2 − dz² is +0.10, with z along the axis of Vzz. These counts move charge from anions to cations, so they compare only between sites with like neighbours, and to about 0.03 electron. A positive imbalance makes Vzz more positive, but uneven p orbitals, which aren't counted, often outweigh it.", "Where the asymmetry is near 1, Vzz's sign and axis say little.", "The remaining notes are on the crystal's structure and ground state.", "The magnetic order is undecided, since the lowest states are too close to rank with confidence.", "The gap depends on the order: in r²SCAN+U and on the same k-points, another state, with a net moment of 3.0 μB per formula unit, has a gap that is 0.18 eV narrower."]}, "run_times": {"this_property": ["r²SCAN+U single point with electric field gradients (70 atoms, 100 k-points, spin-polarised): 65 s on 16 vCPUs (AMD EPYC).", "r²SCAN+U single point (70 atoms, 100 k-points, spin-polarised): 73 s on 16 vCPUs (AMD EPYC).", "Together these used 37 vCPU-minutes."]}}